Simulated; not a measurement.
{"formula": "BaGd2Si3O10", "space_group": "P2_1/m", "property": "dielectric response", "method": {"name": "r²SCAN finite displacements for the vibrations and the Born charges, by forces and Berry phases, and HSE06 perturbation theory for the electronic permittivity, at 0 K, in its magnetic order", "program": "dft", "known_error": "In our tests of this method on magnetic insulators in which HSE06 gave a value, most of them with a U, the electronic permittivity was typically 5% from the measured one (12 crystals, whose mean errors reached 10%), and the static one typically 7% (15, many measured at room temperature, whose mean errors reached 21%)."}, "notes": ["Perturbation theory here doesn't take r²SCAN with spin, so the electronic permittivity is HSE06's, on the same structure.", "The indices and the reflectance, at normal incidence, hold well below the gap and above the vibrations, and the polarisability is by Clausius and Mossotti's relation. A single permittivity is a mean over directions, and the single index and the reflectance follow from the mean electronic permittivity. The principal indices are listed lowest first, and the birefringence is their spread.", "Tensors have x along a and y in the plane of a and b, and a Born tensor is that of the atom at its site's listed position, with a row for each direction of the field. An element's sites are numbered in the structure's order.", "The listed frequencies are harmonic, at Γ and transverse, with each degenerate set given once. Stability away from Γ wasn't calculated.", "The remaining notes are on the crystal's structure and ground state.", "The gap in r²SCAN is typically 20 to 30% too narrow, by our tests.", "r²SCAN can choose the wrong magnetic order, or give one to a crystal that really has none."], "values": {"static_permittivity": 10.6, "electronic_permittivity": 3.0, "ionic_permittivity": 7.6, "refractive_index": 1.73, "principal_refractive_indices": [1.718, 1.732, 1.745], "birefringence": 0.026, "reflectance_below_the_gap": 0.072, "electronic_polarisability_Å3_per_formula_unit": 21.2, "static_permittivity_tensor": [[10.2, 0, -0.04], [0, 12.3, 0], [-0.04, 0, 9.35]], "electronic_permittivity_tensor": [[3.03, 0, -0.02], [0, 2.95, 0], [-0.02, 0, 3.01]], "born_charges_e": [{"site": "Ba", "mean": 2.7, "tensor": [[2.82, 0, -0.06], [0, 2.8, 0], [-0.07, 0, 2.48]]}, {"site": "Gd", "mean": 3.84, "tensor": [[4.0, 0.08, -0.03], [0.01, 3.6, 0.03], [-0.07, 0.07, 3.92]]}, {"site": "Si1", "mean": 3.34, "tensor": [[3.33, 0, 0.19], [0, 3.25, 0], [-0.07, 0, 3.44]]}, {"site": "Si2", "mean": 3.3, "tensor": [[3.17, -0.23, -0.2], [0.16, 3.25, -0.03], [0.02, -0.32, 3.47]]}, {"site": "O1", "mean": -2.04, "tensor": [[-2.47, 0, -0.47], [0, -1.94, 0], [-0.46, 0, -1.7]]}, {"site": "O2", "mean": -2.07, "tensor": [[-2.38, 0, 0.42], [0, -2.19, 0], [0.52, 0, -1.64]]}, {"site": "O3", "mean": -2.11, "tensor": [[-2.21, -0.43, 0.54], [-0.46, -1.77, -0.18], [0.49, -0.13, -2.35]]}, {"site": "O4", "mean": -2.09, "tensor": [[-1.71, 0.31, 0.14], [0.28, -1.59, 0.24], [0.08, 0.33, -2.95]]}, {"site": "O5", "mean": -1.98, "tensor": [[-2.28, -0.59, -0.28], [-0.57, -2.21, 0.01], [-0.24, -0.02, -1.45]]}, {"site": "O6", "mean": -1.93, "tensor": [[-1.61, 0.32, -0.21], [0.4, -2.25, 0.75], [-0.24, 0.67, -1.94]]}], "infrared_active_frequencies_cm-1": [50, 86, 92, 92, 107, 111, 127, 151, 161, 169, 190, 208, 209, 219, 247, 256, 278, 291, 305, 340, 341, 364, 365, 395, 432, 448, 457, 470, 490, 514, 515, 530, 555, 642, 693, 852, 858, 900, 903, 935, 961, 967, 982, 989, 1052], "permittivity_that_each_adds": [1.18, 0.0, 0.11, 0.44, 0.47, 0.14, 0.06, 0.42, 0.73, 0.32, 0.2, 0.45, 0.58, 0.02, 0.49, 0.05, 0.06, 0.04, 0.21, 0.06, 0.07, 0.02, 0.08, 0.06, 0.0, 0.0, 0.02, 0.19, 0.14, 0.11, 0.08, 0.01, 0.03, 0.07, 0.01, 0.03, 0.08, 0.19, 0.02, 0.1, 0.0, 0.05, 0.09, 0.07, 0.01], "other_optical_frequencies_cm-1": [62, 67, 76, 79, 93, 104, 107, 118, 133, 136, 148, 157, 160, 175, 196, 213, 216, 221, 263, 268, 299, 321, 340, 357, 367, 387, 397, 406, 454, 465, 473, 487, 526, 530, 548, 551, 649, 700, 866, 879, 912, 914, 936, 962, 964, 970, 988, 993], "highest_polar_longitudinal_frequency_cm-1": 1077}, "structure": {"cell": {"a": 5.451, "b": 12.248, "c": 6.94, "beta": 106.4}, "sites": [["Ba", "2e", 0.2361, 0.25, 0.4841], ["Gd", "4f", 0.1612, 0.5976, 0.1872], ["Si", "2e", 0.4148, 0.25, 0.0113], ["Si", "4f", 0.3047, 0.5638, 0.7146], ["O", "2e", 0.1243, 0.25, 0.8662], ["O", "2e", 0.6207, 0.25, 0.8839], ["O", "4f", 0.1027, 0.5538, 0.8492], ["O", "4f", 0.1684, 0.626, 0.5073], ["O", "4f", 0.4253, 0.0531, 0.6878], ["O", "4f", 0.4505, 0.1428, 0.1593]], "relaxed_in": "r²SCAN", "starting_structure": "a measured one from the Crystallography Open Database"}, "ground_state": {"method": "r²SCAN", "program": "dft", "energy_above_hull_meV_per_atom": 4, "magnetic_order": "antiferromagnetic"}, "notes_on_the_results": {"notes": ["Of the 7.60 that the ions add to the mean permittivity, 1.18 comes from the vibration at 50 cm⁻¹ (kinetic energy 53% Gd, 23% O and 16% Ba) and 0.73 from that at 161 cm⁻¹ (53% O, 34% Gd and 11% Si). The polar vibrations' mean frequency, weighted by what each adds and taken over inverse squares, is 104 cm⁻¹.", "The lowest optical vibration's kinetic energy is 53% Gd, 23% O and 16% Ba, and the highest one's 60% O and 40% Si.", "The structure's symmetry forbids piezoelectricity.", "For comparison, the crystal was relaxed again and calculated wholly in PBEsol. Its volume there is 1.0% smaller. Its gap on the k-mesh is then 3.67 eV. That gives a mean electronic permittivity of 3.40 and a static one of 11.3, with the lowest vibration at 50 cm⁻¹. That relaxation, and any run in PBEsol with phonons or Berry phases, count in this record's times, but not in its values."]}, "run_times": {"this_property": ["r²SCAN finite-difference Γ-point phonons with their ground state (32 atoms, 24 k-points, spin-polarised): 21 min on 16 vCPUs (AMD EPYC).", "r²SCAN single point with Berry-phase polarisation, 53 runs (32 atoms, 40 k-points, spin-polarised): 19 s to 2.0 min each on 16 vCPUs, summing to 34 min.", "HSE06 single point (32 atoms, 6 k-points, spin-polarised): 58 s on 16 vCPUs (Intel Xeon).", "HSE06 DFPT permittivity and Born charges with their ground state (32 atoms, 6 k-points, further k-points of its own for the field's response, spin-polarised): 5.7 min on 32 vCPUs (AMD EPYC).", "PBEsol single point (32 atoms, 24 k-points, spin-polarised): 59 s on 4 vCPUs (Intel Xeon).", "PBEsol single point (32 atoms, 80 k-points, spin-polarised): 33 s on 16 vCPUs (AMD EPYC).", "PBEsol relaxation (32 atoms, 24 k-points, spin-polarised, 7 steps): 29 s on 16 vCPUs (AMD EPYC).", "PBEsol single point with band energies, 3 runs (32 atoms, 80 k-points, spin-polarised): from 34 s (bands at 10 k-points) to 74 s (bands at 50 k-points) on 16 vCPUs (AMD EPYC), summing to 3.0 min.", "PBEsol DFPT Γ-point phonons, permittivity and Born charges with their ground state (32 atoms, 24 k-points, further k-points of its own for the field's response, spin-polarised): 6.6 min on 16 vCPUs (Intel Xeon).", "Together these used 21 vCPU-hours."]}}